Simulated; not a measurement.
{"reaction": "Al(SiH3)3 → Al(SiH3)2 + SiH3", "what": "Loss of SiH3 from tris(silyl)aluminium as a radical, in the gas", "ligands": {"SiH3": "silyl"}, "about": "Each species is calculated as one uncharged molecule in vacuum, in its lowest form found, whatever its form in a real solid, liquid or vapour. Molecules are chosen to fill series, and some have never been made.", "series": ["Loss of SiH3 from M(SiH3)3 as a radical, in the gas", "Loss of X from AlX3 as a radical, in the gas", "Loss of SiH3 from Al(SiH3)Z2 as a radical, in the gas"], "method": {"program": "The DFT code, in Gaussian basis sets, with all electrons and scalar relativity (X2C).", "structures": "Shapes, conformers and spins were searched with the learned potential OrbMol-v2. The lowest few of each spin were then relaxed in PBE0-D3(BJ), which also gave the harmonic vibrations. That used x2c-TZVPPall on C and H, and the energies' basis on other atoms.", "energies": "Single points on those structures, each with a search for lower electronic states, in x2c-TZVPPall (quadruple zeta from K on) with added diffuse functions, and with no counterpoise correction. Open shells are unrestricted, and so is a singlet where that lowers it. Each species has the spin that is lowest in ωB97M-V, which is the main method. ωB97M(2) is a double hybrid.", "CCSD(T)": "On restricted Hartree–Fock orbitals, in x2c-TZVPPall, plus MP2's change on going to x2c-QZVPPall with added diffuse functions. Hf to Hg instead have cc-pwCVTZ-PP and cc-pwCVQZ-PP, with core potentials. The valence is correlated, with any shells just under it, and the rest is frozen. It isn't extrapolated to a complete basis.", "thermal_terms": "An ideal gas at 1 bar, of rigid rotors with PBE0-D3(BJ)'s unscaled harmonic vibrations. The entropy of modes under about 100 cm⁻¹ is damped by Grimme's formula. Only one conformer counts, so entropies and free energies of floppy molecules are rough. All the methods share these terms, and the spin–orbit shift.", "charges_and_bond_orders": "Intrinsic charges and spin populations come from the DFT code's own form of intrinsic atomic orbitals, and bond orders are Wiberg–Mayer indices in similar orbitals.", "spin_orbit_coupling": "Only degenerate radicals' first-order lowering is counted, from their PBE0 orbitals, or for a free atom from the DFT code's built-in PBE atom."}, "check_against_measurements": "This reaction counts as unchecked, as the check had too few cases like it. On 36 measured main-group bond enthalpies (nearly all to H, halogens or alkyls, and none of them to Ga or In), ωB97M-V is off by a mean of 10 kJ/mol (3.1%), and passes the marks that were set beforehand.", "check_of_the_search": "Of 139 random reactions that were searched again, with 2.5 times the effort and other random starts, 0 of 263 species and 2 of 32 saddles came out over 4 kJ/mol lower. The largest fall in a barrier was 41 kJ/mol (13%). The reaction enthalpies moved by a mean of 0.1 kJ/mol (0.04%). That leaves out 1 whose repeat hadn't ended.", "products_less_reactants": {"enthalpy_at_298_K_kJ_per_mol": {"ωB97M-V": 283.6, "PBE0-D3(BJ)": 271.3, "r²SCAN-D4": 260.1, "ωB97M(2)": 281.7, "CCSD(T)": 280.0}, "agreement": "The 5 values agree on its sign. They span 24 kJ/mol, or 8% of ωB97M-V's.", "its_parts_kJ_per_mol": {"ωB97M-V electronic energy": 292.0, "spin–orbit shift": 0.0, "PBE0-D3(BJ) zero-point energy": -10.0, "heating to 298 K": 1.6}, "PBE0-D3(BJ)_entropy_at_298_K_J_per_mol_K": 157, "ωB97M-V_Gibbs_energy_at_1_bar_kJ_per_mol": {"298 K": 237, "500 K": 203, "700 K": 170}, "D3(BJ)_dispersion's_part_of_PBE0's_value_kJ_per_mol": 5.9}, "the_broken_bond_in_PBE0-D3(BJ)": {"ligand": "SiH3", "distances_Å": {"Al–Si": 2.458}, "bond_order": 0.97, "relaxed_force_constant_N_per_m": 126, "ligand's_intrinsic_charge_e": -0.12, "ligand's_Bader_charge_e": -0.63, "electronic_energy_to_part_the_unrelaxed_fragments_kJ_per_mol": 282, "their_relaxation_afterwards_kJ_per_mol": {"the rest": -1, "the ligand": -3}}, "ceilings_on_the_rate": {"method": "A rough ceiling, as no path was searched: the equilibrium constant, times the rate at which the two products would rejoin if every collision of hard spheres 5 Å across did so, and at most kT/h. A barrier to rejoining, a change of spin or the need to line up makes the real rate lower, perhaps by powers of ten. It's the forward rate alone, in the high-pressure limit, so a small molecule at a reactor's pressure can be far slower, and a surface far faster. The rates aren't checked against measurements, and an error of 10 kJ/mol changes one 8-fold at 300 °C. The methods share their entropies, whose error can be tenfold too, and isn't in the spread.", "200 °C": {"log10_of_the_rate_per_s": {"ωB97M-V": -13.0, "PBE0-D3(BJ)": -11.7, "r²SCAN-D4": -10.5, "ωB97M(2)": -12.8, "CCSD(T)": -12.7}, "spread_across_methods_in_powers_of_ten": 2.6, "in_ωB97M-V": {"set_by": "the products' parting", "ΔH_kJ_per_mol": 282, "log10_of_the_prefactor_of_exp(−ΔH/RT)_per_s": 18.1}}, "300 °C": {"log10_of_the_rate_per_s": {"ωB97M-V": -7.6, "PBE0-D3(BJ)": -6.5, "r²SCAN-D4": -5.4, "ωB97M(2)": -7.4, "CCSD(T)": -7.3}, "spread_across_methods_in_powers_of_ten": 2.1, "in_ωB97M-V": {"set_by": "the products' parting", "ΔH_kJ_per_mol": 281, "log10_of_the_prefactor_of_exp(−ΔH/RT)_per_s": 18.0}}, "400 °C": {"log10_of_the_rate_per_s": {"ωB97M-V": -3.7, "PBE0-D3(BJ)": -2.8, "r²SCAN-D4": -1.9, "ωB97M(2)": -3.6, "CCSD(T)": -3.5}, "spread_across_methods_in_powers_of_ten": 1.8, "in_ωB97M-V": {"set_by": "the products' parting", "ΔH_kJ_per_mol": 279, "log10_of_the_prefactor_of_exp(−ΔH/RT)_per_s": 17.9}}}, "species": [{"species": "Al(SiH3)3", "name": "tris(silyl)aluminium", "formula": "H9AlSi3", "spin": "singlet", "starts_relaxed": {"by the learned potential": 16, "by DFT, until clearly higher": 3}, "in_PBE0-D3(BJ)": {"bonds_to_the_centre": [{"ligand": "SiH3", "count": 3, "distances_Å": {"Al–Si": 2.457}, "bond_order": 0.97, "relaxed_force_constant_N_per_m": 127, "ligand's_intrinsic_charge_e": -0.11}], "angles_degrees": {"Si–Al–Si": [119, 120, 121]}, "centre's_charge_e": {"intrinsic": 0.34, "Bader": 1.88}, "dipole_moment_D": 0.07, "highest_filled_level_eV": -7.3, "orbital_gap_eV": 4.68, "zero_point_energy_kJ_per_mol": 190.6, "entropy_at_298_K_J_per_mol_K": 416, "strongest_harmonic_infrared_bands_[cm⁻¹,km/mol]": [[837, 860], [932, 102], [2177, 209], [2192, 242], [2201, 272]], "atoms_Å": "Al 0.000 0.000 0.000; Si -1.659 0.361 1.776; H -1.062 0.781 3.074; H -2.644 1.405 1.371; H -2.429 -0.894 2.020; Si -0.765 -0.687 -2.232; H -2.151 -0.235 -2.539; H 0.127 -0.195 -3.319; H -0.761 -2.179 -2.301; Si 2.402 0.297 0.419; H 2.769 0.113 1.851; H 3.246 -0.625 -0.392; H 2.785 1.689 0.040"}}, {"species": "Al(SiH3)2", "name": "bis(silyl)aluminium", "formula": "H6AlSi2", "spin": "doublet", "⟨S²⟩_in_ωB97M-V": 0.752, "starts_relaxed": {"by the learned potential": 16, "by DFT, until clearly higher": 3}, "in_PBE0-D3(BJ)": {"bonds_to_the_centre": [{"ligand": "SiH3", "count": 2, "distances_Å": {"Al–Si": 2.473}, "bond_order": 0.98, "relaxed_force_constant_N_per_m": 115, "ligand's_intrinsic_charge_e": -0.12}], "angles_degrees": {"Si–Al–Si": [117]}, "centre's_charge_e": {"intrinsic": 0.24, "Bader": 1.2}, "centre's_intrinsic_spin_population": 0.83, "dipole_moment_D": 0.73, "highest_filled_level_eV": -5.48, "orbital_gap_eV": 2.89, "zero_point_energy_kJ_per_mol": 125.2, "entropy_at_298_K_J_per_mol_K": 356, "strongest_harmonic_infrared_bands_[cm⁻¹,km/mol]": [[820, 529], [859, 120], [2172, 150], [2186, 157], [2201, 193]], "atoms_Å": "Al 0.000 0.000 0.000; Si -1.144 1.387 1.698; H -0.229 2.457 2.195; H -1.531 0.546 2.869; H -2.378 2.050 1.196; Si 2.063 -1.164 0.708; H 3.025 -0.229 1.361; H 2.779 -1.839 -0.409; H 1.706 -2.214 1.709"}}, {"species": "SiH3", "name": "silyl radical", "formula": "H3Si", "smiles": "[SiH3]", "spin": "doublet", "⟨S²⟩_in_ωB97M-V": 0.751}], "run_times": ["search over shapes, conformers and spins, with the learned potential OrbMol-v2, 3 runs (4 to 13 atoms): 11 to 21 s each on 4 vCPUs (AMD EPYC).", "PBE0-D3(BJ) relaxations and vibrations, in the DFT code, 3 runs (4 to 13 atoms): 9 to 174 s each on 4 vCPUs (AMD EPYC).", "single points in four functionals, with PBE0's charges and bond orders, in the DFT code, 3 runs (4 to 13 atoms): 11 to 79 s each on 4 vCPUs (AMD EPYC).", "CCSD(T) in a triple-zeta basis, and MP2 in a quadruple-zeta one, in the DFT code (13 atoms): 76 s on 16 vCPUs (Intel Xeon).", "CCSD(T) in a triple-zeta basis, and MP2 in a quadruple-zeta one, in the DFT code (9 atoms): 48 s on 8 vCPUs (AMD EPYC).", "CCSD(T) in a triple-zeta basis, and MP2 in a quadruple-zeta one, in the DFT code (4 atoms): 4 s on 4 vCPUs (AMD EPYC).", "PBE0-D3(BJ) single points of the two unrelaxed fragments, in the DFT code (9 atoms): 9 s on 4 vCPUs (AMD EPYC)."]}